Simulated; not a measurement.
{"formula": "Li5PSe4F2", "space_group": "Amm2", "property": "Bader charges", "method": {"name": "r²SCAN, with Bader's analysis of the density", "program": "our DFT code", "known_error": "In our tests on over 100 crystals, our DFT code's and VASP's mean charges of an element differed by 0.01 e in the median, and by about 0.3 e at most, in perchlorates, where our DFT code's match a calculation with all the electrons."}, "notes": ["A Bader charge is not an oxidation state: in a salt it's usually smaller, and in an alloy it also counts how the atoms share the space.", "Our own script averages the atoms' charges, and gives any maximum of the density on a bond between two like atoms of a non-metal or metalloid to those atoms.", "The remaining notes are on the crystal's structure and ground state.", "The gap in r²SCAN is typically 20 to 30% too narrow, by our tests."], "values": {"mean_charges_e": {"Li": 0.9, "P": 0.54, "Se": -0.8, "F": -0.94}, "mean_basin_volumes_Å3": {"Li": 3.9, "P": 14.6, "Se": 36.3, "F": 21.0}}, "structure": {"cell": {"a": 7.052, "b": 10.466, "c": 5.991}, "sites": [["Li", "2a", 0, 0, 0], ["Li", "8f", 0.2218, 0.1825, 0.3161], ["P", "2b", 0.5, 0, 0.8106], ["Se", "4c", 0.2313, 0, 0.6235], ["Se", "4e", 0.5, 0.1709, 0.0272], ["F", "4d", 0, 0.1483, 0.1713]], "relaxed_in": "r²SCAN", "starting_structure": "a calculated one, made by putting other elements into a structure from the Materials Project or the Crystallography Open Database and relaxing it with the learned potential PET-OMat"}, "ground_state": {"method": "r²SCAN", "program": "our DFT code", "energy_above_hull_meV_per_atom": 70, "magnetic_order": "none"}, "run_times": {"this_property": ["Our DFT code, r²SCAN single point with Bader charges (12 atoms, 180 k-points): 24 s on 4 vCPUs (Intel Xeon)."]}}